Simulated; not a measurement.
{"formula": "ErCrO4(OH)", "space_group": "P2_1/c", "property": "effective masses", "method": {"name": "r²SCAN without spin–orbit coupling or phonons, as the bare bands' conductivity masses, averaged over each edge's carriers at 300 K", "program": "Our DFT code and BoltzTraP2 26.3.1"}, "notes": ["A carrier's mass is the harmonic mean over directions.", "The distance to the next band is the least at one k-point, among the states within 0.1 eV of the edge.", "Real 4f levels, which are left out, can lie within the gap, and then take the place of a band edge.", "Coordinates of k are in the reciprocal axes of the conventional cell.", "The remaining notes are on the crystal's structure and ground state.", "Er is calculated as trivalent, with its 4f electrons held in the core, so their moment and levels are left out. Its PAW file is pslibrary's, regenerated with an added f projector that was set by agreement with VASP.", "The gap in r²SCAN is usually too narrow, but the 4f levels that are left out, above all Pr's and Tb's, can really lie inside a wide gap, and make the real one narrower still."], "caution": "Some of these results are doubtful; see the notes after them.", "values": {"electron_mass_mₑ": 13, "electron_masses_by_direction_mₑ": {"at 12° from a": 8.3, "along b": 14, "at 12° from the normal to the ab plane": 24}, "electron_density_of_states_mass_mₑ": 12, "effective_density_of_conduction_states_at_300_K_per_cm3": 1e+21, "conduction_bottom_at": "near k = (0, 0.36, 0)", "distance_to_the_next_conduction_band_eV": 0.0, "hole_mass_mₑ": 4.3, "hole_masses_by_direction_mₑ": {"at 9° from the normal to the ab plane": 2.8, "along b": 3.9, "at 9° from a": 14}, "hole_density_of_states_mass_mₑ": 4.3, "effective_density_of_valence_states_at_300_K_per_cm3": 2.3e+20, "valence_top_at": "Γ", "distance_to_the_next_valence_band_eV": 0.0}, "structure": {"cell": {"a": 8.072, "b": 11.291, "c": 11.055, "beta": 132.43}, "sites": [["Er", "4e", 0.2161, 0.0574, 0.3479], ["Er", "4e", 0.2613, 0.5732, 0.1809], ["Cr", "4e", 0.1348, 0.1724, 0.0018], ["Cr", "4e", 0.4034, 0.6905, 0.5392], ["O", "4e", 0.0326, 0.5491, 0.9038], ["O", "4e", 0.0558, 0.587, 0.6542], ["O", "4e", 0.0981, 0.1872, 0.4396], ["O", "4e", 0.1288, 0.1695, 0.1461], ["O", "4e", 0.2138, 0.619, 0.3632], ["O", "4e", 0.295, 0.7458, 0.6098], ["O", "4e", 0.3801, 0.1252, 0.0827], ["O", "4e", 0.3994, 0.0989, 0.8224], ["O", "4e", 0.4806, 0.0058, 0.6257], ["O", "4e", 0.4949, 0.1991, 0.4876], ["H", "4e", 0.0398, 0.1211, 0.6583], ["H", "4e", 0.4567, 0.5782, 0.8105]], "relaxed_in": "r²SCAN", "starting_structure": "a calculated one from the Materials Project"}, "ground_state": {"method": "r²SCAN", "program": "our DFT code", "energy_above_hull_meV_per_atom": 0, "magnetic_order_without_4f_moments": "none"}, "notes_on_the_results": {"notes": ["The conduction band comes within 0.02 eV of its bottom at Γ too."], "on_the_method": {"known_error": "We have no test on bands as narrow as its electrons' and holes', whose masses depend strongly on the functional, and whose real carriers often hop as small polarons."}}, "run_times": {"this_property": ["Our DFT code, r²SCAN single point with band energies, 6 runs (64 atoms, 16 k-points): from 8 s (bands at 1 k-point) to 2.3 min (bands at 180 k-points) on 16 vCPUs, summing to 5.7 min.", "BoltzTraP2, band interpolation and Boltzmann transport (64 atoms, 30 bands, 268 irreducible k-points): 6 s on 4 vCPUs (Intel Xeon).", "Together these used 91 vCPU-minutes."]}}